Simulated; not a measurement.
{"formula": "PdZr2Se6", "space_group": "C2/m", "property": "plasma frequency and Fermi velocity", "method": {"name": "r²SCAN+rVV10", "program": "The DFT code and BoltzTraP2 26.3.1", "known_error": "In our tests on 28 metals, its plasma frequencies missed the measured ones by 13% in the median and were mostly too high, most of all in the magnets Fe and FeSn, at 1.7 and 2.6 times the measured."}, "notes": ["BoltzTraP2 interpolated the bands from 2100 irreducible k-points. The sums over the Fermi surface are at 300 K, without spin–orbit coupling. The plasma frequency is Drude's, unscreened. All electrons are taken to have one mean free path λ, which isn't calculated. Correlations that make electrons heavier are left out."], "values": {"plasma_frequency_eV": 2.25, "rms_fermi_velocity_1e5_m_per_s": 3.55, "resistivity_times_mean_free_path_1e-16_ohm_m2": 37.1, "lowest_plasma_frequency_eV": 0.38, "highest_plasma_frequency_eV": 3.32, "resistivity_times_mean_free_path_along_best_axis_1e-16_ohm_m2": 18.1, "resistivity_times_mean_free_path_along_worst_axis_1e-16_ohm_m2": 941}, "structure": {"cell": {"a": 13.202, "b": 3.597, "c": 10.381, "beta": 119.81}, "sites": [["Pd", "2a", 0, 0, 0], ["Zr", "4i", 0.3168, 0, 0.7017], ["Se", "4i", 0.0078, 0, 0.2416], ["Se", "4i", 0.2126, 0, 0.1214], ["Se", "4i", 0.3518, 0, 0.4571]], "relaxed_in": "r²SCAN+rVV10", "starting_structure": "a calculated one from the Alexandria database"}, "ground_state": {"method": "r²SCAN+rVV10", "program": "dft", "energy_above_hull_meV_per_atom": 125, "magnetic_order": "none"}, "notes_on_the_results": {"notes": ["The plasma frequency is 3.32 eV along b, 2.01 at 9° from the normal to the ab plane and 0.38 at 9° from a, with a root mean square of 2.25. On their own k-mesh, these sums have 0.37 states per eV and atom at the Fermi level.", "The resistivity times λ is 18.1 × 10⁻¹⁶ Ω m² along b, 40.8 at 9° from the normal to the ab plane and 941 at 9° from a, with a harmonic mean of 37.1."]}, "run_times": {"this_property": ["r²SCAN+rVV10 single point with band energies, 8 runs (9 atoms, 225 k-points): from 9 s (bands at 111 k-points) to 29 s (bands at 1,050 k-points) on 16 vCPUs, summing to 2.6 min.", "BoltzTraP2, band interpolation and Boltzmann transport, 4 runs (9 atoms, 4 bands): from 3 s (111 irreducible k-points) to 14 s (2,100 irreducible k-points) on 4 vCPUs (AMD EPYC), summing to 25 s.", "Together these used 44 vCPU-minutes."]}}